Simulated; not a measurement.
{"formula": "Na2AgU2Se6", "space_group": "C2/m", "property": "electric field gradients and quadrupole couplings", "method": {"name": "r²SCAN+rVV10", "program": "dft", "known_error": "In our tests on 74 crystals, none a known magnet or with a U, 83 quadrupole couplings lay typically 10% from the measured ones, but small ones can be far off, and in four salts with nearly degenerate d orbitals Fe's Mössbauer splittings were mostly 1.6 to 3 times too large."}, "notes": ["The gradients are for atoms at rest. Vzz is the tensor's principal value of largest size. A coupling is the size of eQVzz/h, for the isotope's tabulated quadrupole moment Q (Stone, IAEA, INDC(NDS)-0833, 2021). A site's number counts its element's sites in the structure's order.", "Spin–orbit coupling is left out, which can move the gradients at and beside U. In our tests it moved some heavy elements' by next to nothing, and Bi's in Bi₂Se₃ by over half.", "The gradients are those of the magnetic state, whose order, uneven filling of the orbitals or slight distortion can give a site a gradient or an asymmetry that the structure's symmetry forbids. Where it makes a site's atoms differ, the largest is given. An NQR line leaves out the hyperfine field of that order, which would split it.", "The remaining notes are on the crystal's structure and ground state.", "A partly filled 5f shell has several states in r²SCAN, and a calculation can end in one that is up to 0.1 eV per atom above the lowest, with another gap and another ranking of the magnetic orders.", "The ground state's moments on uranium are the spins alone, without the orbital moments that spin–orbit coupling brings. The real moments on uranium, and their order, may be quite different, or they may vanish.", "r²SCAN puts the filled 5f levels of uranium too high and the empty ones too low, so the real gap may be much wider than r²SCAN's.", "The ground state's band edges weren't searched for again with spin–orbit coupling, so its gap with that may be too wide. The ground state's two gaps alone don't show whether spin–orbit coupling has inverted the bands.", "r²SCAN+rVV10 can choose the wrong magnetic order, or give one to a crystal that really has none."], "caution": "Some of these results are doubtful; see the notes after them.", "structure": {"cell": {"a": 6.975, "b": 12.393, "c": 7.173, "beta": 107.87}, "sites": [["Na", "4g", 0, 0.1576, 0], ["Ag", "2c", 0, 0, 0.5], ["U", "4h", 0, 0.3359, 0.5], ["Se", "4i", 0.2716, 0, 0.27], ["Se", "8j", 0.2484, 0.1765, 0.732]], "relaxed_in": "r²SCAN+rVV10", "starting_structure": "a calculated one from the Alexandria database"}, "values": {"sites": {"Na": {"Vzz_1e21_V_per_m2": -0.182, "asymmetry": 0.27, "Vzz_axis": "at 71° to its shortest bond (to Se)", "isotope": "23Na", "quadrupole_coupling_size_MHz": 0.458, "highest_NQR_line_MHz": 0.232}, "Ag": {"Vzz_1e21_V_per_m2": 2.6, "asymmetry": 0.9}, "U": {"Vzz_1e21_V_per_m2": null}, "Se1": {"Vzz_1e21_V_per_m2": 5.81, "asymmetry": 0.14}, "Se2": {"Vzz_1e21_V_per_m2": 5.24, "asymmetry": 0.23}}}, "ground_state": {"method": "r²SCAN+rVV10", "program": "dft", "energy_above_hull_meV_per_atom": 23, "magnetic_order": "antiferromagnetic", "kind_of_order_is_decided_in_this_method": false}, "notes_on_the_results": {"notes": ["In 10²¹ V/m², Vzz comes out as +6.84 (asymmetry 0.39) at U. That isn't given as a value, since the f shell may be partly filled, and this calculation can't be relied on for which of its orbitals are filled.", "Where the asymmetry is near 1, Vzz's sign and axis say little.", "The remaining notes are on the crystal's structure and ground state.", "The magnetic order is undecided, since the lowest states are too close to rank with confidence."]}, "run_times": {"this_property": ["r²SCAN+rVV10 single point with electric field gradients (22 atoms, 96 k-points, spin-polarised): 5.9 min on 16 vCPUs (Intel Xeon)."]}}